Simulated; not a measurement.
{"formula": "MgTiIrIn", "space_group": "P4mm", "property": "magnetic ground state among collinear orders", "method": {"name": "r²SCAN", "program": "dft", "known_error": "On metals with no moment on V to Ni or in an f shell in our tests, it told rightly whether a magnet has a net moment or is an antiferromagnet in 4 of 7, gave moments to 7 of 18 that have no magnetic order, and made weak magnets' moments several times too large. Its competing phases and elements may have used any of our builds. Put on one zero, their energies agreed within 0.13 meV per atom in nine of ten, but about one magnetic run in fifty ended in another state."}, "notes": ["The moments are spins alone, and a site's is that within a sphere whose radius is about 0.4 of its atom's shortest bond.", "The values with spin–orbit coupling rest on a further run, with no atom moved and the spins started along c. All the others leave it out."], "caution": "Some of these results are doubtful; see the notes after them.", "values": {"magnetic_order": "antiferromagnetic", "kind_of_order_is_decided_in_this_method": false, "net_moment_μB_per_formula_unit": 0.0, "site_moments_μB": {"Ti": [0.21, -0.21]}, "with_spin_orbit": {"sizes_of_spin_moments_μB": {"Ti": 0.2}}, "without_it_on_the_same_k_points": {"sizes_of_spin_moments_μB": {"Ti": 0.21}}, "list_of_orders": [{"order": "the ground state's order (spins opposed in all of the Ti–Ti pairs at 7.61 Å)", "energy_meV_per_magnetic_atom": -4.2}, {"order": "parallel spins", "energy_meV_per_magnetic_atom": 0}, {"order": "no moments", "energy_meV_per_magnetic_atom": 7.2}]}, "structure": {"cell": {"a": 3.052, "c": 7.61}, "sites": [["Mg", "1a", 0, 0, 0], ["Ti", "1a", 0, 0, 0.4186], ["Ir", "1b", 0.5, 0.5, 0.2276], ["In", "1b", 0.5, 0.5, 0.6954]], "relaxed_in": "r²SCAN", "starting_structure": "a calculated one from the Alexandria database"}, "ground_state": {"method": "r²SCAN", "program": "dft", "energy_above_hull_meV_per_atom": 18}, "notes_on_the_results": {"notes": ["By their coarse meshes of k-points, the list's energies can be several meV off.", "The magnetic order is undecided, since the lowest states are too close to rank with confidence. The values are for one of them. Spins are parallel out to 6.83 Å, and opposed in all of the Ti–Ti pairs at 7.61 Å and in all at 8.20 Å. The spins form alternating (001) layers, 7.6 Å apart. DFT often gives a metal weak moments that the real one lacks, so this one's may not be real.", "This is the lowest state found from seven collinear starts. The list's distances and energies, per Ti, are from rougher runs with fewer k-points, on the structure relaxed from parallel spins. With the full k-points, and relaxed only where that promised a gain, this state lies 3.2 meV per Ti below parallel spins. Relaxing this order promised next to no gain, so its structure is the one to which the parallel start relaxed."]}}